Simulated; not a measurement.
{"formula": "ZnO", "space_group": "P6_3mc", "property": "surface energy and band edges", "of": {"face": "(2 1 -3 0)", "termination": "ZnO (out of Zn3O3), with Zn2O2 (out of Zn3O3) at 0.35 Å and Zn2O2 at 0.70 Å beneath it as cut"}, "method": {"name": "r²SCAN on a slab, with HSE06 for the band edges that are marked so", "program": "dft", "known_error": "In our tests on ten faces, ionisation energies were on average 0.4 eV off in HSE06 and 0.8 in r²SCAN, and up to 1.1 and 1.7 too low (MgO), and seven faces' affinities 0.3 and 0.4 eV off on average, and up to 0.9 and 1.2; the surface energy is untested."}, "notes": ["The band edges are the crystal's own, and leave out the face's states in the gap.", "The cut isn't flat, but goes round some atoms.", "The cut breaks 13.4 Zn–O (1.97 Å) bonds per nm², for the two new faces together.", "The slab is bare and stoichiometric. A learned potential (PET-OMat) chose its cut and starting positions, from which r²SCAN relaxed it, with its middle held. A reconstruction may have been missed.", "The remaining notes are on the crystal's structure and ground state.", "A crystal with this formula and space group has been made, but this one began from another, predicted structure, and needn't have the same arrangement of atoms.", "The gap of an oxide of Zn, Cd, In or tetravalent Sn in r²SCAN is often half the real one."], "caution": "Some of these results are doubtful; see the notes after them.", "values": {"surface_energy_J_per_m2": 1.27, "ionisation_energy_eV": 6.09, "electron_affinity_eV": 4.94, "ionisation_energy_hse06_eV": 6.92, "electron_affinity_hse06_eV": 4.48, "gap_at_face_eV": 0.51, "filled_surface_states_above_valence_top_eV": 0.64, "tensile_surface_stress_averaged_over_directions_N_per_m": -0.6, "outer_atoms_move_out_from_slab_middle_A": {"Zn": -0.31, "O": -0.01}}, "measured": ["Measured on ZnO (wurtzite, P63mc): electron affinity 4.35 eV.", "Measured on ZnO (phase not stated): electron affinity 4.1 eV (from conduction band level).", "Measured on ZnO (zincite, P63mc): ionisation energy 7.8 eV (film, nanostructure, nanocrystalline coating, surface not cleaned in vacuum, XPS valence band edge)."], "structure": {"cell": {"a": 3.223, "c": 20.989}, "sites": [["Zn", "2a", 0, 0, 0], ["Zn", "2b", "1/3", "2/3", 0.1251], ["Zn", "2b", "1/3", "2/3", 0.3749], ["Zn", "2b", "1/3", "2/3", 0.7501], ["O", "2a", 0, 0, 0.094], ["O", "2b", "1/3", "2/3", 0.2191], ["O", "2b", "1/3", "2/3", 0.469], ["O", "2b", "1/3", "2/3", 0.8439]], "relaxed_in": "r²SCAN", "starting_structure": "a calculated one from the Open Quantum Materials Database", "slab": {"atoms": 240, "thickness_A": 15.8, "surface_cell": {"a": 8.53, "b": 20.99, "gamma": 90.0}}}, "ground_state": {"method": "r²SCAN", "program": "dft", "energy_above_hull_meV_per_atom": 7, "magnetic_order": "none"}, "notes_on_the_results": {"notes": ["The surface stress isn't converged with thickness: a thinner slab gives -0.4 N/m.", "The remaining notes are on the crystal's structure and ground state.", "The crystal lies 7 meV per atom above another structure of this formula, a measured one (COD 2300450) in space group P6_3mc too but with its atoms arranged differently."]}, "run_times": {"this_property": ["The learned potential PET-OMat, first guess at the structure, which DFT may not use (16 atoms): 11 s on 4 vCPUs (AMD EPYC).", "The learned potential PET-OMat, screening and relaxations of candidate slabs, 5 runs: from 8 s (at most 128 atoms) to 9.3 min (at most 128 atoms, 13 faces) on 16 vCPUs, summing to 18 min.", "r²SCAN relaxation in a fixed cell, 6 runs (cell with vacuum): from 33 s (112 atoms, 3 k-points, 4 steps) to 2.6 min (96 atoms, 14 k-points, 7 steps) on 16 vCPUs (AMD EPYC), summing to 8.3 min.", "r²SCAN single point, 12 runs: from 16 s (64 atoms, 5 k-points, cell with vacuum) to 5.7 min (240 atoms, 8 k-points, cell with vacuum) on 16 vCPUs (AMD EPYC), summing to 17 min.", "r²SCAN single point, 5 runs (16 atoms): from 19 s (63 k-points) to 59 s (234 k-points) on 4 vCPUs (AMD EPYC), summing to 2.6 min.", "r²SCAN single point with band energies, 3 runs (cell with vacuum): from 2.2 min (96 atoms, 18 k-points, bands at 17 k-points) to 9.4 min (240 atoms, 8 k-points, bands at 10 k-points) on 16 vCPUs (AMD EPYC), summing to 16 min.", "r²SCAN single point with band energies, 2 runs (16 atoms, bands at 1 k-point): 8 s (49 k-points) and 14 s (162 k-points) on 4 vCPUs (AMD EPYC).", "HSE06 single point (16 atoms, 162 k-points): 30 s on 16 vCPUs (AMD EPYC).", "HSE06 single point, 3 runs (cell with vacuum): from 1.8 min (64 atoms, 5 k-points) to 5.9 min (160 atoms, 2 k-points) on 16 vCPUs (AMD EPYC), summing to 11 min.", "Together these used 19 vCPU-hours.", "These runs were for 3 cuts of its faces together."]}}